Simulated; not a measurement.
{"formula": "Al2S3", "space_group": "Cc", "property": "orbital make-up of the electronic states", "method": {"name": "r²SCAN, with Löwdin's projections of the states", "program": "our DFT code", "known_error": "In our tests on 61 crystals, our DFT code and VASP agreed within 0.05 eV on a centre and 1 point on a share nine times in ten, but another choice of orbitals often changes a share by 10 to 60% of itself, and typically moves a centre by 0.1 eV, or by 0.3 for an early metal's d and 0.7 for a metal's p."}, "notes": ["Our DFT code projects the states on free atoms' orbitals, made orthogonal by Löwdin's method, and our own script averages over energy, so counts and shares are approximate.", "A shell's centre is the mean energy of the middle 80% of its filled states, over all its element's atoms, and its marks are the means around their 10% and 90% points. Its count includes its share of the bonds, so a formally empty shell has one too.", "Energies are from the valence-band top, and states are counted down to −17 eV. A shell may have gaps between its marks, so its centre is a mean and needn't be a level. Weight in a distant band can pull a mark far out, and the centre too.", "The shares of the highest filled and the lowest empty state are means over any states that are degenerate with them. Those within 0.3 eV can differ, since a flatter band nearby can outweigh that state.", "The rest of the states lies in shells that aren't named, such as most elements' outer s, or in no orbital, as between the atoms.", "The remaining notes are on the crystal's structure and ground state.", "The gap in r²SCAN is typically 20 to 30% too narrow, by our tests."], "caution": "The crystal's structure or ground state is in some doubt; see the notes after the results.", "structure": {"cell": {"a": 6.414, "b": 11.27, "c": 6.36, "beta": 108.66}, "sites": [["Al", "4a", 0, 0.0843, 0], ["Al", "4a", 0.0318, 0.2529, 0.5029], ["S", "4a", 0.1423, 0.4095, 0.3679], ["S", "4a", 0.1431, 0.0799, 0.3798], ["S", "4a", 0.1518, 0.2458, 0.8834]], "relaxed_in": "r²SCAN", "starting_structure": "a calculated one from the Alexandria database"}, "values": {"filled_shells": {"Al 3p": {"electrons_per_atom": 1.6, "centre_eV": null, "lower_mark_eV": null, "upper_mark_eV": -1.8}, "S 3p": {"electrons_per_atom": 4.7, "centre_eV": -2.5, "lower_mark_eV": -5.2, "upper_mark_eV": -0.5}}, "shares_within_0.3_eV_of_the_valence_band_top_percent": {"S 3p": 92, "Al 3p": 4, "the rest": 4}, "shares_within_0.3_eV_of_the_conduction_band_bottom_percent": {"Al 3p": 60, "S 3p": 8, "the rest": 32}, "shares_of_the_highest_filled_state_percent": {"S 3p": 94, "Al 3p": 3, "the rest": 3}, "shares_of_the_lowest_empty_state_percent": {"Al 3p": 63, "S 3p": 6, "the rest": 31}}, "ground_state": {"method": "r²SCAN", "program": "our DFT code", "energy_above_hull_meV_per_atom": 7, "magnetic_order": "none"}, "notes_on_the_results": {"notes": ["Part of Al 3p lies far down, among the s bands, which pull its lower mark down to −13.0 eV, and can pull its centre too, which comes out at −6.23 eV, so neither is given as a value.", "The remaining notes are on the crystal's structure and ground state.", "The crystal lies 7 meV per atom above another structure of this formula, one from the Materials Project in space group I4_1/amd."]}, "run_times": {"this_property": ["Our DFT code, r²SCAN single point with density of states (10 atoms, 100 k-points, 1,089-point k-mesh for the density of states): 31 s on 16 vCPUs (AMD EPYC)."]}}